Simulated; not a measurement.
{"formula": "Y3NiSe2", "space_group": "Immm", "property": "a calculation that gave no result", "of": {"calculation": "magnetocrystalline anisotropy", "settings": {"functional": "r2SCAN", "self-consistent": false}}, "method": {"name": "magnetocrystalline anisotropy, for the crystal as relaxed in r²SCAN", "program": "dft"}, "caution": "The crystal's structure or ground state is in some doubt; see the notes after the results.", "structure": {"cell": {"a": 3.926, "b": 5.766, "c": 12.577}, "sites": [["Y", "2a", 0, 0, 0], ["Y", "4i", 0, 0, 0.3526], ["Ni", "2d", 0.5, 0, 0.5], ["Se", "4j", 0.5, 0, 0.1733]], "relaxed_in": "r²SCAN", "starting_structure": "a calculated one from the Alexandria database"}, "ground_state": {"method": "r²SCAN", "program": "dft", "energy_above_hull_meV_per_atom": 78, "magnetic_order": "antiferromagnetic"}, "notes_on_the_results": {"notes": ["The anisotropy is not settled, since the spins' response to spin–orbit coupling could not be solved.", "The remaining notes are on the crystal's structure and ground state.", "Only some starts reach its moments, and DFT often gives such a metal moments that the real one lacks, so this one's may not be real."]}, "run_times": {"this_calculation": ["r²SCAN single point with force-theorem magnetic anisotropy, stopped by an error, 2 runs (12 atoms, 162 k-points, spin-polarised): 93 s to 2.6 min each on 16 vCPUs (Intel Xeon)."]}}